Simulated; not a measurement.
{"fragment": "SiH4", "formula": "SiH4", "covered_by": "W*, 23 in the cell, or 18.5 a nm²", "face": "tetragonal WSi₂(112)", "about": "Part of a network of reactions for the thermal atomic layer deposition of WSi2 on itself. The slab was cut from the crystal at rev-vdW-DF2's lattice (a = 3.226, c = 7.858 Å), and is 8.4 Å thick, with its lowest 57% of atoms held and Si outermost. In rev-vdW-DF2 it had the lowest surface energy of 19 endings of 9 low-index faces that aren't polar, each in its smallest cell, at chemical potentials midway between those of the film's equilibria with its two neighbouring solids. In rev-vdW-DF2's tests of this slab with Cl, CO and an adatom, a finer k-mesh than the energies' moved an energy of adsorption by up to 0.005 eV (0.3%), a wider cell (where the site was the same) by 0.04 eV (2.4%), and more held layers by 0.09 eV (5.5%), where the percentages are of those energies' mean size. Its outer atoms shift off their symmetric places, in patterns that lie within 0.02 eV a cell of one another. The film is taken to be this form of the crystal, though it may grow in another, or be amorphous.", "method": "Plane-wave PAW DFT in our DFT code. rev-vdW-DF2 made the structures and vibrations, from starts that learned potentials proposed, and r²SCAN+rVV10, optB88-vdW and RPBE are single points on those structures. optB88-vdW is close kin to rev-vdW-DF2, so their agreement shows little. RPBE has no dispersion, so it binds large fragments too weakly, to the slab and to each other. A star marks what is adsorbed. Energies are electronic, with no zero-point energy unless they say so. PET-MAD ran with D3 dispersion. The slab is W24Si60, with its lowest 48 atoms held, in a cell of 1.24 nm² by 27.5 Å, with a dipole correction. Its k-mesh is 2×2 shifted for structures and 3×3 for energies, which are extrapolated from a Gaussian smearing of 0.2 eV. Each energy had a search for lower electronic states. rev-vdW-DF2's also tested for a magnet, and the other methods have spin only where it found one. In a bond or a structure the slab's atoms are marked (s) and the layer's (l), and z is from the slab's highest atom under the layer alone. Atoms count as bonded within 1.22 times the sum of their covalent radii plus 0.1 Å, and hollows of different stacking aren't told apart. Wavenumbers are with the slab held still, so by the reduced mass the stretch of a bond to one of its atoms is too low, by up to about half where that atom is much the lighter. The layer is held still too, so the stretch of a heavy atom's bond to one of its light atoms can be several times too low. The layer serves as the surface. Its atoms stay near their places in the lowest arrangement found in which all touch the slab, and none of the slab's moves by over about 1.8 Å. Each energy is taken against that layer alone. Whatever the equation names is added to the whole layer. Whether such a layer would form, or last at a process's temperature, isn't tested here.", "the_layer_alone_in_rev-vdW-DF2": {"copies_by_their_bonds": {"W to 1 Si": 8, "W to 5 Si and 2 W": 5, "W to 2 Si": 4, "W to 3 Si and 1 W": 3, "W to 2 Si and 1 W": 2, "W to 5 Si and 1 W": 1}, "contacts_of_bonding_length_between_copies": {"W–W": 73}}, "known_errors": ["Against 9 binding energies of H, O and small molecules on Ru, Rh and Ir, derived from measurements, the mean absolute error was 0.33 eV (29% of the mean size) in rev-vdW-DF2, 0.49 (43%) in r²SCAN+rVV10, 0.33 (29%) in optB88-vdW and 0.29 (25%) in RPBE. In rev-vdW-DF2, all of them were too strong. RPBE's error is mostly that of NH₃ and two alkanes, which it binds too weakly or not at all. In rev-vdW-DF2, 7 differences between them of over 0.2 eV (0.61 on average) were 25% off, and 100% had the right sign. So rev-vdW-DF2 missed our pass mark (0.2 eV and 25%, with differences under 50% off and 85% right in sign). Trends between faces are barely tested. No measured case had a halogen, a precursor or a large ligand, or was on Mo or a compound.", "That check is of clean faces. Among spectators only two values were checked, water's binding among O on Ru and CO's barrier to burning among O on Rh (with 0.44 of a layer, against the measured 0.5), and the mean absolute error was 0.18 eV (20% of the mean size) in rev-vdW-DF2, 0.33 (37%) in r²SCAN+rVV10, 0.18 (21%) in optB88-vdW and 0.27 (30%) in RPBE. These are too few for a pass.", "A lower arrangement may exist. A fragment that is no step's reactant has seldom had such a start.", "Of 161 random states and tops on covered faces, a search twice as long from another seed found one lower by over 0.1 eV for 29 (18%), by 1.12 eV at most, and only a higher one for 25. It found one for 1 of the 2 that had none.", "In 14 random cases with no spin in the narrower cells, VASP's r²SCAN+rVV10 gave the saddles' heights over their two ends within 0.008 eV of this program's on average (1.0% of their mean size), and 0.04 eV at worst."], "search": "The learned potential PET-MAD relaxed 32 starts, and then 16 changes to the lowest. The starts brought the free molecule down onto the layer, and as that could bond its centre to the surface, 24 more were docked. Another learned potential relaxed the lowest again, with more starts. DFT relaxed 2 of the proposed structures.", "reaction": "SiH4(g) → SiH4*", "its_energy_eV": {"covered": {"rev-vdW-DF2": -2.74, "r²SCAN+rVV10": -3.08, "optB88-vdW": -2.67, "RPBE": -2.29, "range": "0.79 eV, 29% of their mean size (0.41 eV without RPBE)", "signs": "agree"}, "clean": {"rev-vdW-DF2": -0.23, "r²SCAN+rVV10": -0.23, "optB88-vdW": -0.28, "RPBE": 0.1}}, "rise_from_the_clean_face_eV": {"rev-vdW-DF2": -2.51, "r²SCAN+rVV10": -2.85, "optB88-vdW": -2.39, "RPBE": -2.4, "range": "0.46 eV, 18% of their mean size (0.46 eV without RPBE)", "signs": "agree"}, "in_rev-vdW-DF2": {"bonded": "Si to 2 W; H to 1 W (×2)", "bonded_on_the_clean_face": "no bond to the slab", "bonds_to_the_slab_Å": {"Si1–W(l)": [2.61, 2.62], "H4–W(l)": [1.82], "H5–W(l)": [1.81]}, "own_bonds_Å": {"Si1–H2": 1.5, "Si1–H3": 1.5, "Si1–H4": 1.77, "Si1–H5": 1.77}, "bader_charge_e": -0.59, "bader_charges_e": {"Si1": 1.73, "H2": -0.65, "H3": -0.64, "H4": -0.52, "H5": -0.52}, "work_function_eV": {"the_layer_alone": 4.53, "with_it": 4.67}, "wavenumbers_cm-1": "78 179 296 369 395 590 691 760 887 920 1052 1589 1632 2111 2118", "structure_Å": "Si1 0.00 0.00 4.57; H2 1.08 0.67 5.35; H3 -0.97 -0.54 5.57; H4 0.82 -1.56 4.41; H5 -1.00 1.45 4.32; W(l) 0.65 -1.59 2.59; W(l) -1.09 1.21 2.53"}, "notes": ["SiH4* is bound differently on the clean face (no bond to the slab), so the two faces' values are of unlike states."], "doubts": ["Some of these results are doubtful; see the notes after them."], "notes_on_the_results": {"doubts": ["In rev-vdW-DF2 1 of 2 starts of SiH4* didn't stay as they were. The lowest of those became SiH3* + H*, 0.71 eV below the given state, which may be short-lived.", "On PET-MAD 27 of 32 starts of SiH4* broke up, so it may split as it lands. Its state is only the lowest that stayed whole.", "The layer itself may not last. In rev-vdW-DF2 a structure of it in which a copy rose out of contact with the slab lay 0.14 eV lower, and was set aside."]}, "run_times": ["a search for a fragment's layers with the learned potential PET-MAD (112 atoms): 5,081 s on 16 vCPUs (AMD EPYC).", "anneals by molecular dynamics, and relaxations with a learned potential, and not DFT (107 atoms): 39 s on one shared H100.", "relaxations with a learned potential, and not DFT, 2 runs (107 to 112 atoms): 2 to 11 s each on one shared H100.", "rev-vdW-DF2 relaxation of a slab in our DFT code, 6 runs (107 to 112 atoms): 163 to 378 s each on 16 vCPUs (AMD EPYC, Intel Xeon).", "rev-vdW-DF2 single point on a slab in our DFT code, with a search for lower electronic states, 4 runs (107 to 112 atoms): 27 to 498 s each on 16 vCPUs (AMD EPYC, Intel Xeon).", "a search for a fragment's poses with the learned potential PET-MAD (112 atoms): 546 s on 16 vCPUs (AMD EPYC).", "r²SCAN+rVV10 single point on a slab in our DFT code, with a search for lower electronic states, 2 runs (107 to 112 atoms): 199 to 396 s each on 16 vCPUs (AMD EPYC, Intel Xeon).", "optB88-vdW single point on a slab in our DFT code, with a search for lower electronic states, 2 runs (107 to 112 atoms): 53 to 68 s each on 16 vCPUs (AMD EPYC).", "RPBE single point on a slab in our DFT code, with a search for lower electronic states, 2 runs (107 to 112 atoms): 47 to 116 s each on 16 vCPUs (AMD EPYC, Intel Xeon).", "rev-vdW-DF2 force constants of an adsorbate by finite differences in our DFT code (112 atoms): 435 s on 16 vCPUs (AMD EPYC)."]}